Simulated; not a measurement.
{"formula": "Ag3VSe2S2", "space_group": "Cmm2", "property": "Bader charges", "method": {"name": "r²SCAN+rVV10, with Bader's analysis of the density", "program": "our DFT code", "known_error": "In our tests on over 100 crystals, our DFT code's and VASP's mean charges of an element differed by 0.01 e in the median, and by about 0.3 e at most, in perchlorates, where our DFT code's match a calculation with all the electrons."}, "notes": ["A Bader charge is not an oxidation state: in a salt it's usually smaller, and in an alloy it also counts how the atoms share the space.", "Our own script averages the atoms' charges, and gives any maximum of the density on a bond between two like atoms of a non-metal or metalloid to those atoms.", "The remaining notes are on the crystal's structure and ground state.", "r²SCAN+rVV10 puts Cu's and Ag's filled d levels too high, so such a compound's gap is typically 0.6 to 1.1 eV too narrow, and can close."], "structure": {"cell": {"a": 8.184, "b": 8.775, "c": 5.996}, "sites": [["Ag", "2a", 0, 0, 0], ["Ag", "4c", 0.25, 0.25, 0.5033], ["V", "2a", 0, 0, 0.4994], ["Se", "4d", 0.2411, 0, 0.7286], ["S", "4e", 0, 0.2061, 0.2837]], "relaxed_in": "r²SCAN+rVV10", "starting_structure": "a calculated one from the Open Quantum Materials Database"}, "values": {"mean_charges_e": {"Ag": 0.37, "V": 1.47, "Se": -0.57, "S": -0.71}, "mean_basin_volumes_Å3": {"Ag": 22.7, "V": 10.3, "Se": 34.5, "S": 29.3}}, "ground_state": {"method": "r²SCAN+rVV10", "program": "our DFT code", "energy_above_hull_meV_per_atom": 102, "magnetic_order": "none"}, "notes_on_the_results": {"notes": ["The basins leave out 4% of the cell, where the density is under 0.001 electrons per bohr³."]}, "run_times": {"this_property": ["Our DFT code, r²SCAN+rVV10 single point with Bader charges (8 atoms, 200 k-points): 28 s on 4 vCPUs (AMD EPYC)."]}}